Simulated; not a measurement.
{"reaction": "AsCl2(NHtBu) → AsCl2 + NHtBu", "what": "Loss of NHtBu from (tert-butylamino)dichloroarsine as a radical, in the gas", "ligands": {"NHtBu": "tert-butylamido"}, "about": "Each species is calculated as one uncharged molecule in vacuum, in its lowest form found, whatever its form in a real solid, liquid or vapour. Molecules are chosen to fill series, and some have never been made.", "series": ["Loss of NHtBu from MCl2(NHtBu) as a radical, in the gas", "Loss of X from AsCl2X as a radical, in the gas", "Loss of NHtBu from As(NHtBu)Z2 as a radical, in the gas"], "method": {"program": "The DFT code, in Gaussian basis sets, with all electrons and scalar relativity (X2C).", "structures": "Shapes, conformers and spins were searched with the learned potential OrbMol-v2. The lowest few of each spin were then relaxed in PBE0-D3(BJ), which also gave the harmonic vibrations. That used x2c-TZVPPall on C and H, and the energies' basis on other atoms.", "energies": "Single points on those structures, each with a search for lower electronic states, in x2c-TZVPPall (quadruple zeta from K on) with added diffuse functions, and with no counterpoise correction. Open shells are unrestricted, and so is a singlet where that lowers it. Each species has the spin that is lowest in ωB97M-V, which is the main method. ωB97M(2) is a double hybrid.", "CCSD(T)": "On restricted Hartree–Fock orbitals, in x2c-TZVPPall, plus MP2's change on going to x2c-QZVPPall with added diffuse functions. Hf to Hg instead have cc-pwCVTZ-PP and cc-pwCVQZ-PP, with core potentials. The valence is correlated, with any shells just under it, and the rest is frozen. It isn't extrapolated to a complete basis.", "thermal_terms": "An ideal gas at 1 bar, of rigid rotors with PBE0-D3(BJ)'s unscaled harmonic vibrations. The entropy of modes under about 100 cm⁻¹ is damped by Grimme's formula. Only one conformer counts, so entropies and free energies of floppy molecules are rough. All the methods share these terms, and the spin–orbit shift.", "charges_and_bond_orders": "Intrinsic charges and spin populations come from the DFT code's own form of intrinsic atomic orbitals, and bond orders are Wiberg–Mayer indices in similar orbitals.", "spin_orbit_coupling": "Only degenerate radicals' first-order lowering is counted, from their PBE0 orbitals, or for a free atom from the DFT code's built-in PBE atom."}, "check_against_measurements": "This reaction counts as unchecked, as the check had too few cases like it. On 36 measured main-group bond enthalpies (nearly all to H, halogens or alkyls, and none of them to Ga or In), ωB97M-V is off by a mean of 10 kJ/mol (3.1%), and passes the marks that were set beforehand.", "check_of_the_search": "Of 139 random reactions that were searched again, with 2.5 times the effort and other random starts, 0 of 263 species and 2 of 32 saddles came out over 4 kJ/mol lower. The largest fall in a barrier was 41 kJ/mol (13%). The reaction enthalpies moved by a mean of 0.1 kJ/mol (0.04%). That leaves out 1 whose repeat hadn't ended.", "products_less_reactants": {"enthalpy_at_298_K_kJ_per_mol": {"ωB97M-V": 272.8, "PBE0-D3(BJ)": 266.5, "r²SCAN-D4": 254.9, "ωB97M(2)": 284.1, "CCSD(T)": 276.2}, "agreement": "The 5 values agree on its sign. They span 29 kJ/mol, or 11% of ωB97M-V's.", "its_parts_kJ_per_mol": {"ωB97M-V electronic energy": 284.4, "spin–orbit shift": 0.0, "PBE0-D3(BJ) zero-point energy": -13.0, "heating to 298 K": 1.4}, "PBE0-D3(BJ)_entropy_at_298_K_J_per_mol_K": 191, "ωB97M-V_Gibbs_energy_at_1_bar_kJ_per_mol": {"298 K": 216, "500 K": 176, "700 K": 136}, "D3(BJ)_dispersion's_part_of_PBE0's_value_kJ_per_mol": 17.6}, "the_broken_bond_in_PBE0-D3(BJ)": {"ligand": "NHtBu", "distances_Å": {"As–N": 1.8}, "bond_order": 1.03, "relaxed_force_constant_N_per_m": 348, "ligand's_intrinsic_charge_e": -0.2, "ligand's_Bader_charge_e": -0.4, "electronic_energy_to_part_the_unrelaxed_fragments_kJ_per_mol": 289, "their_relaxation_afterwards_kJ_per_mol": {"the rest": -5, "the ligand": -7}}, "ceilings_on_the_rate": {"method": "A rough ceiling, as no path was searched: the equilibrium constant, times the rate at which the two products would rejoin if every collision of hard spheres 5 Å across did so, and at most kT/h. A barrier to rejoining, a change of spin or the need to line up makes the real rate lower, perhaps by powers of ten. It's the forward rate alone, in the high-pressure limit, so a small molecule at a reactor's pressure can be far slower, and a surface far faster. The rates aren't checked against measurements, and an error of 10 kJ/mol changes one 8-fold at 300 °C. The methods share their entropies, whose error can be tenfold too, and isn't in the spread.", "200 °C": {"log10_of_the_rate_per_s": {"ωB97M-V": -10.2, "PBE0-D3(BJ)": -9.5, "r²SCAN-D4": -8.3, "ωB97M(2)": -11.5, "CCSD(T)": -10.6}, "spread_across_methods_in_powers_of_ten": 3.2, "in_ωB97M-V": {"set_by": "the products' parting", "ΔH_kJ_per_mol": 271, "log10_of_the_prefactor_of_exp(−ΔH/RT)_per_s": 19.7}}, "300 °C": {"log10_of_the_rate_per_s": {"ωB97M-V": -5.0, "PBE0-D3(BJ)": -4.4, "r²SCAN-D4": -3.3, "ωB97M(2)": -6.0, "CCSD(T)": -5.3}, "spread_across_methods_in_powers_of_ten": 2.7, "in_ωB97M-V": {"set_by": "the products' parting", "ΔH_kJ_per_mol": 270, "log10_of_the_prefactor_of_exp(−ΔH/RT)_per_s": 19.7}}, "400 °C": {"log10_of_the_rate_per_s": {"ωB97M-V": -1.3, "PBE0-D3(BJ)": -0.8, "r²SCAN-D4": 0.1, "ωB97M(2)": -2.1, "CCSD(T)": -1.5}, "spread_across_methods_in_powers_of_ten": 2.3, "in_ωB97M-V": {"set_by": "the products' parting", "ΔH_kJ_per_mol": 269, "log10_of_the_prefactor_of_exp(−ΔH/RT)_per_s": 19.6}}}, "species": [{"species": "AsCl2(NHtBu)", "name": "(tert-butylamino)dichloroarsine", "formula": "C4H10AsCl2N", "spin": "singlet", "starts_relaxed": {"by the learned potential": 32, "by DFT, until clearly higher": 1}, "in_PBE0-D3(BJ)": {"bonds_to_the_centre": [{"ligand": "Cl", "count": 1, "distances_Å": {"As–Cl": 2.181}, "bond_order": 0.9, "relaxed_force_constant_N_per_m": 220, "ligand's_intrinsic_charge_e": -0.3}, {"ligand": "Cl", "count": 1, "distances_Å": {"As–Cl": 2.238}, "bond_order": 0.78, "relaxed_force_constant_N_per_m": 166, "ligand's_intrinsic_charge_e": -0.37}, {"ligand": "NHtBu", "count": 1, "distances_Å": {"As–N": 1.8}, "bond_order": 1.03, "relaxed_force_constant_N_per_m": 348, "ligand's_intrinsic_charge_e": -0.2}], "angles_degrees": {"Cl–As–Cl": [98], "Cl–As–N": [94, 104]}, "centre's_charge_e": {"intrinsic": 0.87, "Bader": 1.44}, "dipole_moment_D": 3.54, "highest_filled_level_eV": -7.52, "orbital_gap_eV": 6.27, "zero_point_energy_kJ_per_mol": 370.8, "entropy_at_298_K_J_per_mol_K": 441, "strongest_harmonic_infrared_bands_[cm⁻¹,km/mol]": [[348, 70], [397, 68], [560, 88], [1256, 119], [1397, 46]], "atoms_Å": "As 0.000 0.000 0.000; Cl -2.024 -0.538 0.607; Cl -0.325 2.200 -0.251; C 0.513 0.711 -3.574; C 0.828 -0.509 -2.712; C 2.198 -0.351 -2.069; C 0.801 -1.772 -3.566; N -0.183 -0.671 -1.660; H -0.472 0.610 -4.036; H 1.249 0.815 -4.374; H 0.515 1.622 -2.976; H 2.965 -0.299 -2.842; H 2.430 -1.197 -1.418; H 2.266 0.574 -1.487; H 1.041 -2.648 -2.962; H 1.521 -1.698 -4.383; H -0.190 -1.920 -4.002; H -1.134 -0.663 -2.006"}}, {"species": "AsCl2", "name": "arsenic dichloride", "formula": "AsCl2", "spin": "doublet", "⟨S²⟩_in_ωB97M-V": 0.753, "starts_relaxed": {"by the learned potential": 8, "by DFT, until clearly higher": 3}, "in_PBE0-D3(BJ)": {"bonds_to_the_centre": [{"ligand": "Cl", "count": 2, "distances_Å": {"As–Cl": 2.158}, "bond_order": 1.02, "relaxed_force_constant_N_per_m": 240, "ligand's_intrinsic_charge_e": -0.25}], "angles_degrees": {"Cl–As–Cl": [101]}, "centre's_charge_e": {"intrinsic": 0.51, "Bader": 0.94}, "centre's_intrinsic_spin_population": 0.87, "dipole_moment_D": 1.55, "highest_filled_level_eV": -6.62, "orbital_gap_eV": 3.27, "zero_point_energy_kJ_per_mol": 5.9, "entropy_at_298_K_J_per_mol_K": 300, "strongest_harmonic_infrared_bands_[cm⁻¹,km/mol]": [[161, 1], [402, 94], [425, 27]], "atoms_Å": "As 0.000 0.000 0.000; Cl -0.636 -0.340 2.035; Cl 1.791 -1.202 -0.069"}}, {"species": "NHtBu", "name": "tert-butylaminyl radical", "formula": "C4H10N", "smiles": "CC(C)(C)[NH]", "spin": "doublet", "⟨S²⟩_in_ωB97M-V": 0.754}], "run_times": ["search over shapes, conformers and spins, with the learned potential OrbMol-v2, 3 runs (3 to 18 atoms): 11 to 118 s each on 4 vCPUs (AMD EPYC).", "PBE0-D3(BJ) relaxations and vibrations, in the DFT code (18 atoms): 184 s on 8 vCPUs (AMD EPYC).", "single points in four functionals, with PBE0's charges and bond orders, in the DFT code (18 atoms): 103 s on 8 vCPUs (AMD EPYC).", "PBE0-D3(BJ) relaxations and vibrations, in the DFT code, 2 runs (3 to 15 atoms): 48 to 106 s each on 4 vCPUs (AMD EPYC).", "single points in four functionals, with PBE0's charges and bond orders, in the DFT code, 2 runs (3 to 15 atoms): 32 to 65 s each on 4 vCPUs (AMD EPYC).", "CCSD(T) in a triple-zeta basis, and MP2 in a quadruple-zeta one, in the DFT code, 2 runs (15 to 18 atoms): 133 to 412 s each on 16 vCPUs (AMD EPYC).", "CCSD(T) in a triple-zeta basis, and MP2 in a quadruple-zeta one, in the DFT code (3 atoms): 23 s on 4 vCPUs (AMD EPYC).", "PBE0-D3(BJ) single points of the two unrelaxed fragments, in the DFT code (15 atoms): 11 s on 4 vCPUs (AMD EPYC)."]}